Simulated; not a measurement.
{"formula": "VCrFeGe", "space_group": "F-43m", "property": "Bader charges", "method": {"name": "r²SCAN, with Bader's analysis of the density", "program": "our DFT code", "known_error": "In our tests on over 100 crystals, our DFT code's and VASP's mean charges of an element differed by 0.01 e in the median, and by about 0.3 e at most, in perchlorates, where our DFT code's match a calculation with all the electrons."}, "notes": ["A Bader charge is not an oxidation state: in a salt it's usually smaller, and in an alloy it also counts how the atoms share the space.", "Our own script averages the atoms' charges, and gives any maximum of the density on a bond between two like atoms of a non-metal or metalloid to those atoms.", "Electrons between the atoms, as in an electride, count as an atom's unless the density has a maximum there.", "The remaining notes are on the crystal's structure and ground state.", "r²SCAN puts the magnetic metals Cr, Fe and Co too low in energy beside many of their compounds, so one that has been made can seem unstable, most of all where that element is among its competing phases.", "r²SCAN can give a metal moments that are too large, or that the real one lacks, and can choose the wrong order."], "structure": {"cell": {"a": 5.764}, "sites": [["V", "4a", 0, 0, 0], ["Cr", "4c", 0.25, 0.25, 0.25], ["Fe", "4d", 0.75, 0.75, 0.75], ["Ge", "4b", 0.5, 0.5, 0.5]], "relaxed_in": "r²SCAN", "starting_structure": "a calculated one from the Open Quantum Materials Database"}, "values": {"mean_charges_e": {"V": 0.83, "Cr": 0.23, "Fe": -0.46, "Ge": -0.6}, "mean_basin_volumes_Å3": {"V": 9.9, "Cr": 11.0, "Fe": 12.3, "Ge": 14.7}}, "ground_state": {"method": "r²SCAN", "program": "our DFT code", "energy_above_hull_meV_per_atom": 146, "magnetic_order": "ferrimagnetic"}, "run_times": {"this_property": ["Our DFT code, r²SCAN single point with Bader charges (4 atoms, 16×16×16 k-mesh, spin-polarised): 2.6 min on 4 vCPUs (Intel Xeon)."]}}